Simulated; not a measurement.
{"formula": "Cs2KLaBr6", "space_group": "P2_1/c", "property": "refractive index and optical absorption", "method": {"name": "r²SCAN+rVV10 by independent particles, moved to HSE06's gap, without excitons, local fields, phonons or spin–orbit coupling", "program": "dft", "known_error": "In our tests on 54 crystals with direct gaps over 1.2 eV, it missed the refractive index measured below the gap by 3% on average, while Abbe numbers were about a quarter too high, and absorption near the edge was often only half the measured."}, "notes": ["r²SCAN+rVV10 misplaces the f levels of La, so the transitions from or to them are unreliable.", "The onsets rest on HSE06's gap, which is too narrow in such halides, and leave out excitons, which lower a real edge and so take back part of that error. In our tests on five, that gap lay from 1.5 eV under the measured edge of absorption to 0.3 above it.", "Coordinates of k are in the reciprocal axes of the conventional cell.", "The remaining notes are on the crystal's structure and ground state.", "The gap of a halide in r²SCAN+rVV10 is typically 25 to 35% too narrow, by our tests."], "caution": "Some of these results are doubtful; see the notes after them.", "structure": {"cell": {"a": 7.954, "b": 8.659, "c": 14.183, "beta": 123.42}, "sites": [["Cs", "4e", 0.2227, 0.0766, 0.7516], ["K", "2a", 0, 0, 0], ["La", "2d", 0.5, 0, 0.5], ["Br", "4e", 0.1531, 0.1803, 0.4589], ["Br", "4e", 0.2807, 0.7083, 0.4571], ["Br", "4e", 0.3433, 0.0177, 0.2592]], "relaxed_in": "r²SCAN+rVV10", "starting_structure": "a calculated one from the Alexandria database"}, "values": {"refractive_index_at_long_wavelengths": 1.68, "electronic_permittivity": 2.82, "refractive_index_at_589_nm": 1.71, "birefringence_at_long_wavelengths": 0.008, "birefringence_at_589_nm": 0.009, "abbe_number": 37, "onset_of_direct_absorption_at_1_per_μm_eV": 5.91, "onset_above_band_gap_eV": 0.08, "onset_of_direct_absorption_at_10_per_μm_eV": 5.96, "direct_absorption_at_589_nm_per_μm": 0, "efficiency_of_an_ideal_solar_cell_0.5_μm_thick_by_direct_absorption_percent": 0.0}, "ground_state": {"method": "r²SCAN+rVV10", "program": "dft", "energy_above_hull_meV_per_atom": 27, "magnetic_order": "none"}, "notes_on_the_results": {"notes": ["Every transition is moved up by 1.16 eV, which makes the least direct gap 5.86 eV, as in HSE06. The band gap in HSE06 is 5.82 eV, and without phonons nothing is absorbed between the two.", "The transition across r²SCAN+rVV10's least direct gap, at a point near k = (0, 0.38, 0), is forbidden or nearly so: its Kane energy 2|p|²/m is under 0.01 eV. The first transition at that point whose mean Kane energy is 1 eV or more lies 0.80 eV higher.", "The polarisations' onsets lie close together: their spread, from where one reaches 1 per μm to where all do, is 0.01 eV.", "Up to 13 eV, the mean ε₂, smoothed by 0.1 eV, has peaks of 1.2 at 6.1 eV, 4.4 at 6.9 eV and 4.7 at 8.9 eV.", "Spin–orbit coupling, which is left out, narrows the least direct gap by 0.17 eV, and may move the onsets by as much."]}, "run_times": {"this_property": ["HSE06 single point with band energies (20 atoms, 8 k-points, bands at 8 k-points): 56 s on 32 vCPUs (Intel Xeon).", "r²SCAN+rVV10 single point with independent-particle optics (20 atoms, 24 k-points, 12-point k-mesh for the optics, 239 bands, k·p interpolation between the k-points): 36 s on 16 vCPUs (Intel Xeon).", "r²SCAN+rVV10 single point with independent-particle optics (20 atoms, 24 k-points, 1 k-point for the optics, 95 empty bands): 34 s on 16 vCPUs (Intel Xeon).", "Together these used 49 vCPU-minutes."]}}